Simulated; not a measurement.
{"formula": "Cs3Ca2PuCl9", "space_group": "P-3m1", "property": "magnetic ground state among collinear orders", "method": {"name": "r²SCAN+rVV10", "program": "dft", "known_error": "On compounds of Ce, Yb and the actinides in our tests, it told rightly whether a magnet has a net moment or is an antiferromagnet in 29 of 41, and gave moments to 30 of 43 that have no magnetic order."}, "notes": ["The moments are spins alone, and a site's is that within a sphere whose radius is about 0.4 of its atom's shortest bond.", "The values with spin–orbit coupling rest on a further run, with no atom moved and the spins started along c. All the others leave it out. A small change in an actinide's spin doesn't show that the coupling matters little.", "A partly filled 5f shell has several states in r²SCAN, and a calculation can end in one that is up to 0.1 eV per atom above the lowest, with another gap and another ranking of the magnetic orders. In our tests, r²SCAN put plutonium's dihalides, Pu₂Cl₅ and Pu₂Br₅ 50 to 150 meV per atom below mixtures of the metal and the trihalide. That is doubtful, since a study of the phase diagram of Pu and PuCl₃ found no lower chloride (Los Alamos report LADC-5728).", "The moments on plutonium are the spins alone, without the orbital moment, which opposes the spin and is usually as large or larger. The real moments on plutonium, and their order, may be quite different, or they may vanish. With five 5f electrons plutonium's real moment is about 1 μB at most, and with six it is zero, so a larger spin here doesn't mean a larger real moment.", "r²SCAN puts the filled 5f levels of plutonium too high and the empty ones too low, so the real gap may be much wider than r²SCAN's, as it was by 1.5 to 2 eV in our tests of three dioxides.", "The ground state's two gaps alone don't show whether spin–orbit coupling has inverted the bands.", "With spin–orbit coupling a gap in r²SCAN+rVV10 is usually too narrow, unless the bands are inverted, so it needn't be nearer the real one than the gap without.", "The nearest spins form triangles, whose three spins can't all be opposed. So a non-collinear order, which this search leaves out, may be lower."], "caution": "Some of these results are doubtful; see the notes after them.", "structure": {"cell": {"a": 7.688, "c": 9.434}, "sites": [["Cs", "1a", 0, 0, 0], ["Cs", "2d", "1/3", "2/3", 0.3327], ["Ca", "2d", "1/3", "2/3", 0.8399], ["Pu", "1b", 0, 0, 0.5], ["Cl", "3e", 0.5, 0, 0], ["Cl", "6i", 0.1706, 0.8294, 0.6729]], "relaxed_in": "r²SCAN+rVV10", "starting_structure": "a calculated one from the Alexandria database"}, "values": {"magnetic_order": "antiferromagnetic", "kind_of_order_is_decided_in_this_method": false, "net_moment_μB_per_formula_unit": 0.0, "site_moments_μB": {"Pu": [5.4, -5.4]}, "with_spin_orbit": {"sizes_of_spin_moments_μB": {"Pu": 5.22}}, "without_it_on_the_same_k_points": {"sizes_of_spin_moments_μB": {"Pu": 5.4}}, "list_of_orders_from_another_structure_or_filling": [{"order": "the ground state's order (spins opposed in 2/3 of the Pu–Pu pairs at 7.69 Å and none at 9.43 Å)", "energy_meV_per_magnetic_atom": -1.3}, {"order": "parallel spins", "energy_meV_per_magnetic_atom": 0}, {"order": "spins opposed in none of the Pu–Pu pairs at 7.69 Å and all at 9.43 Å", "energy_meV_per_magnetic_atom": 0.6}, {"order": "spins opposed in 2/3 of the Pu–Pu pairs at 7.69 Å and all at 9.43 Å", "energy_meV_per_magnetic_atom": 3.7}]}, "ground_state": {"method": "r²SCAN+rVV10", "program": "dft", "energy_above_hull_meV_per_atom": 20}, "notes_on_the_results": {"notes": ["By their coarse meshes of k-points, the list's energies can be several meV off.", "The runs in the list of orders had another structure, spin state or filling of the orbitals than the ground state, so their energies don't measure the coupling of its spins.", "The magnetic order is undecided, since the lowest states are too close to rank with confidence. One of them has a net moment of 6.0 μB per formula unit, and the values are for another. Spins are opposed in 2/3 of the Pu–Pu pairs at 7.69 Å and in none at 9.43 Å. The spins form alternating (100) layers, 6.7 Å apart. With its spins parallel, the net moment is 6.00 μB per formula unit, which counts the spin outside the spheres too.", "This is the lowest state found from ten collinear starts. The list's distances and energies, per Pu, are from rougher runs with fewer k-points, on one structure close to the final one. With the two compared states relaxed and with the full k-points, this state lies 0.6 meV per Pu below parallel spins. In the rougher runs, an opposed order at +0.6 meV per Pu has a gap in r²SCAN+rVV10 that is 0.08 eV wider than parallel spins'.", "Parallel spins gain 172 meV per Pu on leaving the crystal's symmetry, under which the electrons share a degenerate level's orbitals equally. That comes from filling some of those orbitals rather than others, together with the distortion, and mostly from the filling if the atoms hardly move. The comparison of the orders allows for it.", "Spin–orbit coupling, which the search of orders leaves out, splits an f shell's levels by itself, so the real crystal may gain nothing by distorting.", "A distortion to a lower symmetry shifts atoms by up to 0.01 Å, which is averaged out in the structure that is given."]}}